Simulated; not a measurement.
{"material": "amorphous SiO₂/largely crystalline HfO₂ with an oxide layer of 75% Sn and 25% Y", "family": "dipole layers between amorphous silica and largely crystalline hafnia", "design": {"dopant": "Sn", "codopant": "Y", "share": 25}, "added_cations_1e14_per_cm2": {"Sn": 5.44, "Y": 1.81}, "method": "Learned potentials made this structure. NEP89 quenched the two films, and PET-MAD relaxed them, and then, with every mass set to 25 u, melted the middle of the stack at 5000 K, held it at 3200 K for 4.5 ps, cooled it to 1400 K in 9 ps and then to 100 K, and relaxed it. r²SCAN at 500 eV (PAW, Γ point, dipole correction) then relaxed it for up to 12 steps, towards 0.12 eV/Å. Atoms tagged 0 stayed where the potentials put them, and those tagged 2 moved as one body. The undoped stacks' and crystalline oxides' values were calculated beforehand in the DFT code, with the same PAW files. A threshold shift is the vacuum step of a blank, which is the same stack with a layer of HfO₂, less this stack's.", "check_against_measurements": "This method missed its check: for six elements, differences between mean shifts were 0.32 V off, where 0.25 was allowed and predicting no change gives 0.44. That supports a large change's direction, and not its size. The other quantities are unchecked. No measured shift was compared for Sn. Measured with Y alone, in other stacks: −0.14 V for 0.1 nm of its oxide, and −0.22 V for 0.7 nm (Zheng et al., IEEE Transactions on Electron Devices, 2022).", "limits": "There is no silicon channel, gate metal or fixed charge, and the layer was put at the interface by hand. The potentials have no explicit long-range electrostatics. PET-MAD's energies favour large dipoles more than r²SCAN's do, so it probably exaggerates differences between layers. The slab's free faces can set its gap. The melt's height is fixed by an assumed volume for each oxide, which the added thickness mostly repeats.", "note": "This is one small glass. Its step scatters from glass to glass by 0.6 to 1.2 V, depending on the layer, so only the mean of many is a prediction. A state's shares are as the DFT code divides it among the atoms, and another division would give other shares.", "zero_of_the_shifts": "The blank only adds HfO₂ to HfO₂, which should shift nothing, yet its vacuum step lies 0.26 ± 0.05 V from that of the stack with no layer, for an unknown cause. So the zero of these shifts is unsure by about that much, and those from the blank were mostly more negative than the measured ones. This layer's mean shift is negative from the blank and positive from the stack with no layer, so the calculation doesn't show which way it moves a threshold.", "threshold_shift_of_all_cells_V": {"mean": -0.056, "standard_error": 0.067, "cells": 123, "mean_from_the_stack_with_no_layer": 0.187}, "r2SCAN": {"vacuum_step_hafnia_less_silica_eV": -1.515, "slab_gap_eV": 2.141, "highest_filled_state_shares": {"Si": 0.04, "O": 0.95, "Hf": 0.0, "Y": 0.0, "Sn": 0.0}, "lowest_empty_state_shares": {"Si": 0.03, "O": 0.56, "Hf": 0.06, "Y": 0.01, "Sn": 0.34}, "threshold_shift_V": -0.025, "largest_force_left_eV_per_angstrom": 0.118, "dopants": {"Sn": {"effective_coordination_number": 5.16, "oxygen_bond_angstrom": 2.051, "share_of_its_oxygens_on_Si": 0.39, "share_of_its_oxygens_on_Hf": 0.61}, "Y": {"effective_coordination_number": 6.14, "oxygen_bond_angstrom": 2.279, "share_of_its_oxygens_on_Si": 0.23, "share_of_its_oxygens_on_Hf": 0.85}}, "Si_O_Si_bridges": 40, "oxygens_on_one_Si": 15, "O_O_bonds": 0}, "structure_from_the_learned_potentials": {"cell_angstrom": [10.5, 10.5, 30.0], "elements": "Si O Si O O O O Si Si Si O Si Si O O O O O Si O O O Si Si O O Si O O Si Si O Si O O O O O Si O O Si O O O O O Si Si O O O O Si Si O O O O O O Si Si O O O O Si O Si O O O Hf Hf O Hf Hf O Hf Hf O O O O O O O O O Hf Hf Hf O O O O O O O Hf Hf Hf Hf O O O O Hf O O O Hf O O Hf O O O O O Hf O O O O O Hf O O O O Hf O Hf Hf Hf Hf O O O O O Hf Y Y Sn O O O O O Sn O O O O O Sn Sn Sn O O Sn O O O", "tags": "11111001000011011001110101010110000100111000010100101100000111001011101122211121121121111122211112121112121211111212221211212212111211111211122111111111111111111111111", "positions_angstrom": [[6.236, 6.096, 9.791], [5.682, 6.269, 14.605], [2.5, 4.63, 12.128], [5.613, 1.158, 12.361], [7.377, 0.049, 10.332], [4.228, 0.771, 6.228], [3.615, 0.023, 8.583], [0.527, 6.525, 10.296], [8.544, 1.323, 6.344], [1.654, 8.799, 6.849], [7.317, 7.693, 6.326], [6.32, 3.353, 6.381], [8.122, 1.282, 14.434], [8.649, 3.577, 9.09], [10.498, 6.438, 8.77], [8.736, 4.975, 11.923], [9.808, 7.185, 11.161], [3.289, 8.769, 6.68], [4.272, 9.977, 7.198], [7.051, 6.76, 11.018], [3.786, 1.303, 14.294], [7.341, 7.74, 15.721], [1.027, 1.058, 6.06], [7.055, 3.288, 9.24], [3.034, 5.487, 8.245], [6.926, 2.445, 10.616], [7.544, 6.204, 6.968], [2.075, 7.02, 10.232], [8.376, 9.32, 8.209], [7.049, 1.149, 11.517], [10.123, 4.212, 12.155], [3.107, 3.1, 7.355], [0.102, 6.146, 7.19], [7.594, 2.522, 5.796], [7.888, 10.376, 5.929], [10.181, 2.766, 11.577], [9.104, 5.886, 6.661], [1.35, 9.315, 8.39], [5.32, 1.881, 13.786], [9.846, 0.449, 9.965], [0.882, 5.163, 11.451], [2.081, 4.222, 7.89], [1.308, 1.248, 7.665], [0.946, 4.78, 6.882], [2.177, 1.953, 5.282], [2.938, 5.562, 13.351], [8.712, 1.345, 7.989], [8.415, 6.567, 11.825], [7.343, 9.203, 6.929], [6.665, 4.953, 6.388], [8.114, 1.202, 12.789], [1.139, 9.95, 5.802], [7.281, 6.238, 20.406], [3.339, 6.065, 9.73], [8.544, 0.18, 9.113], [5.803, 9.532, 7.32], [6.145, 2.661, 7.859], [0.892, 7.412, 6.54], [7.179, 6.339, 8.547], [8.891, 2.525, 15.182], [1.245, 3.772, 9.196], [2.315, 2.285, 14.044], [2.012, 0.276, 8.777], [4.918, 3.121, 5.544], [3.391, 4.848, 10.82], [10.025, 1.533, 5.7], [1.755, 1.126, 10.09], [7.323, 6.53, 14.639], [6.065, 4.51, 9.743], [3.613, 2.255, 6.054], [4.767, 6.808, 9.746], [6.498, 1.383, 14.816], [2.023, 9.62, 22.87], [9.03, 7.948, 24.0], [0.29, 5.512, 22.391], [1.582, 7.165, 18.329], [9.037, 2.612, 21.781], [9.89, 4.312, 15.422], [9.039, 4.522, 22.897], [3.987, 5.445, 18.47], [5.47, 7.907, 20.167], [7.28, 6.703, 24.128], [2.125, 4.556, 18.649], [7.277, 1.112, 21.636], [5.528, 1.556, 23.574], [0.145, 4.325, 13.666], [9.082, 1.631, 19.874], [8.872, 9.636, 19.18], [2.495, 3.434, 15.201], [3.382, 6.354, 16.185], [3.771, 0.221, 23.407], [7.272, 0.22, 23.418], [5.527, 7.957, 23.993], [7.211, 8.852, 20.818], [3.766, 3.582, 21.388], [7.118, 1.034, 17.927], [2.005, 1.854, 19.487], [3.782, 9.143, 24.71], [0.223, 8.799, 20.587], [9.03, 1.552, 23.59], [0.211, 0.149, 19.602], [5.669, 2.631, 18.089], [3.712, 0.24, 19.714], [3.79, 5.515, 22.39], [0.421, 6.155, 20.434], [2.029, 1.556, 23.572], [3.732, 6.219, 20.415], [2.019, 7.049, 22.193], [7.303, 5.465, 18.472], [3.643, 1.054, 21.562], [4.053, 3.643, 17.225], [0.319, 3.388, 17.099], [2.021, 2.614, 21.768], [5.54, 4.529, 22.887], [5.456, 9.805, 19.306], [0.269, 0.218, 23.417], [5.52, 7.048, 22.187], [3.78, 6.701, 24.13], [5.682, 5.618, 17.142], [0.276, 9.138, 24.718], [10.193, 0.466, 17.521], [7.193, 0.232, 19.809], [7.269, 9.141, 24.718], [9.188, 6.974, 18.44], [2.039, 4.526, 22.888], [0.28, 6.697, 24.137], [7.315, 3.602, 21.388], [7.295, 5.513, 22.39], [0.28, 3.565, 21.354], [1.98, 1.06, 16.48], [4.104, 1.143, 17.755], [5.529, 9.621, 22.858], [5.44, 7.543, 16.662], [3.721, 8.874, 20.756], [2.244, 2.747, 17.635], [0.255, 5.443, 18.52], [5.545, 2.689, 21.824], [2.026, 7.952, 23.998], [7.216, 3.628, 17.395], [0.413, 0.974, 21.534], [2.022, 9.764, 19.122], [9.033, 7.045, 22.192], [9.024, 9.616, 22.872], [2.027, 7.851, 20.22], [8.928, 2.36, 17.811], [8.522, 8.964, 17.084], [1.603, 7.462, 16.359], [5.154, 9.401, 15.967], [8.072, 7.101, 13.305], [9.069, 4.426, 18.849], [1.075, 1.253, 14.091], [0.398, 5.848, 16.367], [0.438, 0.027, 15.623], [5.142, 3.48, 13.911], [2.285, 9.18, 15.499], [5.506, 1.797, 19.922], [6.762, 7.692, 18.258], [5.582, 4.416, 19.29], [0.068, 2.28, 9.717], [3.664, 0.066, 16.071], [8.907, 7.821, 20.299], [8.222, 5.318, 15.22], [2.432, 3.066, 12.597], [4.087, 4.898, 14.88], [8.888, 10.491, 15.104], [10.433, 8.582, 16.086], [4.276, 7.501, 18.381]]}, "structure_after_r2SCAN": {"cell_angstrom": [10.5, 10.5, 30.0], "elements": "Si O Si O O O O Si Si Si O Si Si O O O O O Si O O O Si Si O O Si O O Si Si O Si O O O O O Si O O Si O O O O O Si Si O O O O Si Si O O O O O O Si Si O O O O Si O Si O O O Hf Hf O Hf Hf O Hf Hf O O O O O O O O O Hf Hf Hf O O O O O O O Hf Hf Hf Hf O O O O Hf O O O Hf O O Hf O O O O O Hf O O O O O Hf O O O O Hf O Hf Hf Hf Hf O O O O O Hf Y Y Sn O O O O O Sn O O O O O Sn Sn Sn O O Sn O O O", "tags": "11111001000011011001110101010110000100111000010100101100000111001011101122211121121121111122211112121112121211111212221211212212111211111211122111111111111111111111111", "positions_angstrom": [[6.201, 6.141, 9.768], [5.551, 6.27, 14.357], [2.431, 4.639, 12.067], [5.472, 1.137, 12.22], [7.302, 0.075, 10.242], [4.228, 0.771, 6.228], [3.615, 0.023, 8.583], [0.52, 6.585, 10.281], [8.544, 1.323, 6.344], [1.654, 8.799, 6.849], [7.317, 7.693, 6.326], [6.32, 3.353, 6.381], [7.944, 1.261, 14.308], [8.601, 3.612, 9.041], [10.498, 6.438, 8.77], [8.681, 5.041, 11.74], [9.803, 7.271, 11.13], [3.289, 8.769, 6.68], [4.272, 9.977, 7.198], [7.008, 6.869, 10.969], [3.62, 1.28, 14.132], [7.146, 7.753, 15.552], [1.027, 1.058, 6.06], [7.02, 3.334, 9.218], [3.034, 5.487, 8.245], [6.872, 2.491, 10.588], [7.544, 6.204, 6.968], [2.068, 7.066, 10.219], [8.376, 9.32, 8.209], [6.928, 1.154, 11.416], [10.039, 4.256, 12.023], [3.107, 3.1, 7.355], [0.102, 6.146, 7.19], [7.594, 2.522, 5.796], [7.888, 10.376, 5.929], [10.098, 2.793, 11.5], [9.104, 5.886, 6.661], [1.35, 9.315, 8.39], [5.159, 1.85, 13.64], [9.822, 0.435, 9.997], [0.836, 5.197, 11.376], [2.081, 4.222, 7.89], [1.308, 1.248, 7.665], [0.946, 4.78, 6.882], [2.177, 1.953, 5.282], [2.839, 5.522, 13.327], [8.712, 1.345, 7.989], [8.391, 6.639, 11.732], [7.343, 9.203, 6.929], [6.665, 4.953, 6.388], [7.983, 1.193, 12.682], [1.139, 9.95, 5.802], [7.107, 6.179, 20.166], [3.322, 6.103, 9.715], [8.544, 0.18, 9.113], [5.803, 9.532, 7.32], [6.145, 2.661, 7.859], [0.892, 7.412, 6.54], [7.179, 6.339, 8.547], [8.709, 2.505, 15.043], [1.241, 3.746, 9.182], [2.144, 2.261, 13.891], [2.012, 0.276, 8.777], [4.918, 3.121, 5.544], [3.369, 4.887, 10.802], [10.025, 1.533, 5.7], [1.739, 1.115, 10.092], [7.173, 6.538, 14.483], [6.022, 4.556, 9.735], [3.613, 2.255, 6.054], [4.739, 6.86, 9.713], [6.323, 1.348, 14.683], [1.81, 9.561, 22.637], [8.816, 7.889, 23.767], [0.077, 5.453, 22.159], [1.408, 7.125, 18.12], [8.821, 2.562, 21.56], [9.694, 4.306, 15.267], [8.825, 4.463, 22.664], [3.751, 5.44, 18.243], [5.266, 7.87, 19.948], [7.066, 6.644, 23.895], [1.927, 4.513, 18.434], [7.059, 1.066, 21.412], [5.314, 1.497, 23.341], [-0.001, 4.373, 13.55], [8.869, 1.589, 19.655], [8.663, 9.588, 18.978], [2.306, 3.369, 15.078], [3.187, 6.35, 16.023], [3.557, 0.162, 23.174], [7.058, 0.161, 23.186], [5.313, 7.898, 23.76], [7.011, 8.801, 20.599], [3.554, 3.54, 21.153], [6.917, 0.991, 17.715], [1.815, 1.818, 19.264], [3.568, 9.084, 24.477], [0.004, 8.75, 20.368], [8.816, 1.493, 23.357], [0.004, 0.103, 19.389], [5.461, 2.595, 17.868], [3.506, 0.204, 19.488], [3.577, 5.456, 22.157], [0.194, 6.113, 20.208], [1.815, 1.497, 23.339], [3.508, 6.187, 20.184], [1.805, 6.99, 21.96], [7.089, 5.424, 18.203], [3.446, 1.014, 21.336], [3.863, 3.631, 16.984], [0.122, 3.351, 16.912], [1.808, 2.564, 21.535], [5.327, 4.47, 22.654], [5.258, 9.765, 19.085], [0.056, 0.159, 23.184], [5.307, 6.99, 21.955], [3.566, 6.642, 23.898], [5.432, 5.568, 16.814], [0.062, 9.079, 24.486], [9.987, 0.42, 17.324], [6.99, 0.191, 19.589], [7.056, 9.082, 24.486], [9.007, 6.948, 18.207], [1.826, 4.467, 22.656], [0.067, 6.638, 23.904], [7.098, 3.551, 21.156], [7.081, 5.454, 22.157], [0.065, 3.518, 21.118], [1.775, 0.986, 16.32], [3.915, 1.112, 17.532], [5.315, 9.562, 22.625], [5.239, 7.54, 16.447], [3.519, 8.847, 20.539], [2.038, 2.728, 17.39], [0.049, 5.404, 18.308], [5.329, 2.634, 21.608], [1.812, 7.893, 23.766], [6.989, 3.58, 17.156], [0.201, 0.93, 21.307], [1.814, 9.721, 18.91], [8.819, 6.986, 21.959], [8.81, 9.557, 22.64], [1.825, 7.823, 20.008], [8.714, 2.317, 17.589], [8.364, 8.949, 16.882], [1.42, 7.436, 16.147], [4.965, 9.387, 15.753], [8.063, 7.105, 13.237], [8.848, 4.396, 18.583], [0.909, 1.222, 13.917], [0.221, 5.823, 16.18], [0.25, -0.0, 15.428], [5.0, 3.446, 13.79], [2.118, 9.138, 15.292], [5.297, 1.769, 19.698], [6.55, 7.599, 18.046], [5.376, 4.426, 19.028], [0.064, 2.253, 9.684], [3.466, 0.03, 15.861], [8.696, 7.755, 20.07], [8.022, 5.325, 15.144], [2.301, 3.064, 12.469], [4.023, 4.854, 14.841], [8.705, 10.464, 14.954], [10.26, 8.556, 15.854], [4.09, 7.482, 18.168]]}, "run_times": ["melt and quench of 2 cells with the learned potential PET-MAD, 64 runs (167 atoms): 2,192 to 5,399 s each on 4 vCPUs (AMD EPYC, Intel Xeon).", "r²SCAN relaxation, 127 runs (167 atoms): 117 to 1,279 s each on 16 vCPUs (AMD EPYC, Intel Xeon).", "HSE06 single point, 4 runs (167 atoms): 496 to 995 s each on 16 vCPUs (AMD EPYC, Intel Xeon)."]}